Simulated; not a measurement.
{"material": "amorphous Nd₂Ti₂O₇ on monolayer WSe₂", "family": "amorphous insulators on monolayer channels", "design": {"channel": "WSe2", "host": "Ti", "guest": "Nd", "share": 0.5, "nitrogen": 0}, "what": "one periodic stack of amorphous Nd₂Ti₂O₇ and monolayer WSe₂, with two interfaces", "formula": "Nd22Ti22W12H8O81Se24", "method": "A stack is periodic, with one perfect trigonal prismatic sheet of 12 formula units between the two faces of a film of the insulator. The film was melted and quenched alone by the learned potential PET-MAD, with every mass set to 25 u, and four hydrogens on each face, which extra anions balance (two H₂O in an oxide). Restraints kept it within 21 Å, the anions apart, and each hydrogen on an anion near its face. That potential, with D3's dispersion, laid the sheet on the film and set the stack's height. Then r²SCAN+rVV10 relaxed its atoms for up to about eight steps at Γ, and r²SCAN at one other k-point lined up the sheet and the film's middle by the potentials at their atoms. The insulator's edges are medians over 6 cells of the glass alone, which PET-MAD quenched and r²SCAN relaxed. They are from PBE0 with 1/ε∞ of exact exchange, in one snapshot of PET-MAD's zero-point and 300 K vibrations. The sheet is cut from the 2H crystal, as r²SCAN+rVV10 relaxes that. Its edges are the free sheet's in HSE06, each moved as spin–orbit coupling moves r²SCAN's. The code is our DFT code, but for the crystal, the spin–orbit shifts and the glass's ε∞, which are VASP's.", "check_against_measurements": {"summary": "This method failed its check, against 20 barriers for holes by photoemission on MoS₂ and WS₂ of one or more layers. A change of insulator was 1.31 eV off (root mean square), where 0.5 was allowed and predicting no change gives 1.28. The values were 1.0 eV off, and the worst, one each of TiO₂ and ZnO, 2.5 eV. Three changes of channel on silica were 0.95 eV off, against 0.57. Six conduction edges by internal photoemission were from 0.4 eV too low to 1.4 eV too high. These figures are from before hydrogen was tethered to the anions in the melt. The channel's gap, which the barrier for electrons subtracts, is unchecked, as are the density, the permittivity and the bonds.", "properties": {}}, "known_limit": "Where our DFT code holds a lanthanide's 4f shell in the core, it uses pslibrary's PAW files with an added f projector. That projector was set by agreement with VASP, so a repeat in VASP isn't wholly independent.", "caveats": ["The barriers rest on the dipoles of the film's faces, which the potential and the assumed amount of hydrogen set, and the standard errors leave that out. The potential feels no long-range field, and nothing keeps a film unpolarised. So a stack's barriers are for the film's middle, between faces whose own can differ by 2 eV. An insulator that is grown on a sheet may meet it quite differently, and its screening of the sheet's gap isn't included.", "A stack has a gap if r²SCAN gives it over 0.3 eV at its one k-point. The others are averaged in, and the mean is unsound if they are the majority.", "The learned potential treated Nd as La. DFT has Nd with its 4f shell in the core, so the edges leave out any 4f levels.", "By our own rule, a cell is partly crystallised if its cations' strongest Bragg peak is over half a perfect crystal's. Glassy ones have 0.15 to 0.4 of it, and some lie between.", "The hybrid's gaps of these glasses can miss those of real films by about 2 eV either way. Silica's is 9.9 eV against a measured 8.9 (Afanas'ev and Stesmans, 2000).", "The quick quench leaves defects in some films, such as molecules of water, or silicon with under four anions."], "this_stack": {"electron_barrier_ev": 1.509, "hole_barrier_ev": 1.929, "r2scan_gap_at_one_k_point_ev": 2.225}, "mean_of_all_stacks": {"electron_barrier_ev": 1.732, "hole_barrier_ev": 1.704, "percent_with_a_gap": 100.0}, "partly_crystallised": false, "strongest_bragg_peak_of_the_cations": 0.202, "closest_pair_across_without_hydrogen": {"atoms": "Se–O", "angstrom": 2.97}, "hydrogens_on_no_anion": 0, "oxygens_with_two_or_more_hydrogens": 2, "quench_ps": 15.3, "structure_from_learned_potential": {"lattice_angstrom": [[11.424, 0.0, 0.0], [-5.712, 9.894, 0.0], [0.0, 0.0, 24.898]], "sites_fractional": [["W", 0.1581, 0.6734, 0.0686], ["Se", 0.8252, 0.338, 0.0011], ["Se", 0.8239, 0.3372, 0.135], ["W", 0.3249, 0.0041, 0.0677], ["Se", 0.991, 0.6709, 0.002], ["Se", 0.9903, 0.6699, 0.1362], ["W", 0.1584, 0.1707, 0.0678], ["Se", 0.8261, 0.8375, 0.0014], ["Se", 0.8242, 0.8381, 0.1343], ["W", 0.3264, 0.5037, 0.0677], ["Se", 0.9927, 0.1723, 0.0006], ["Se", 0.9923, 0.1709, 0.1351], ["W", 0.4906, 0.8364, 0.0675], ["Se", 0.156, 0.5045, 0.0036], ["Se", 0.1585, 0.5048, 0.1339], ["W", 0.4933, 0.3375, 0.0667], ["Se", 0.1564, 0.0028, 0.0021], ["Se", 0.1592, 0.0047, 0.1351], ["W", 0.658, 0.6702, 0.0677], ["Se", 0.3248, 0.3361, 0.0005], ["Se", 0.3281, 0.3369, 0.133], ["W", 0.8273, 0.0057, 0.0676], ["Se", 0.4912, 0.6699, 0.0006], ["Se", 0.4915, 0.6706, 0.1345], ["W", 0.6587, 0.1727, 0.0676], ["Se", 0.3242, 0.8376, 0.0009], ["Se", 0.3258, 0.8387, 0.1347], ["W", 0.824, 0.5035, 0.0682], ["Se", 0.4915, 0.1697, 0.0002], ["Se", 0.4918, 0.1714, 0.1342], ["W", 0.9914, 0.8373, 0.069], ["Se", 0.6595, 0.5048, 0.0004], ["Se", 0.6573, 0.5038, 0.1343], ["W", 0.9891, 0.3358, 0.0684], ["Se", 0.6599, 0.0058, 0.0019], ["Se", 0.6582, 0.0044, 0.1333], ["O", 0.2888, 0.3921, 0.3261], ["O", 0.9008, 0.7383, 0.8092], ["O", 0.2577, 0.7589, 0.8407], ["Nd", 0.0241, 0.7922, 0.7201], ["O", 0.7717, 0.5848, 0.6926], ["Nd", 0.2236, 0.5933, 0.7039], ["O", 0.7011, 0.2572, 0.6802], ["O", 0.6656, 0.8404, 0.3216], ["O", 0.7819, 0.0296, 0.2567], ["Nd", 0.3829, 0.1852, 0.8278], ["O", 0.2053, 0.3543, 0.2325], ["O", 0.5556, 0.9974, 0.6867], ["O", 0.3147, 0.0549, 0.4586], ["O", 0.9473, 0.8789, 0.5893], ["O", 0.7135, 0.9814, 0.7912], ["O", 0.0133, 0.5803, 0.7223], ["Ti", 0.3999, 0.7481, 0.3956], ["O", 0.6853, 0.7014, 0.238], ["Ti", 0.4412, 0.039, 0.4079], ["Ti", 0.6619, 0.1105, 0.6358], ["Nd", 0.027, 0.1945, 0.2982], ["Ti", 0.625, 0.5626, 0.6472], ["Nd", 0.8777, 0.693, 0.532], ["O", 0.1016, 0.801, 0.2776], ["Ti", 0.9861, 0.1714, 0.431], ["O", 0.4563, 0.0461, 0.7801], ["O", 0.6273, 0.3177, 0.8129], ["Ti", 0.3271, 0.8679, 0.7784], ["O", 0.2678, 0.0399, 0.8923], ["O", 0.9402, 0.2681, 0.7522], ["Ti", 0.6328, 0.3077, 0.3062], ["Ti", 0.726, 0.4985, 0.4234], ["O", 0.2808, 0.5777, 0.425], ["O", 0.0619, 0.4414, 0.2996], ["O", 0.7596, 0.381, 0.4735], ["Nd", 0.5154, 0.581, 0.3013], ["O", 0.257, 0.8357, 0.7086], ["O", 0.7844, 0.2697, 0.5729], ["O", 0.3147, 0.7331, 0.5563], ["O", 0.4175, 0.7005, 0.6497], ["O", 0.9129, 0.0528, 0.3769], ["Ti", 0.7956, 0.8519, 0.2708], ["O", 0.0763, 0.1149, 0.4756], ["O", 0.226, 0.3625, 0.6867], ["Nd", 0.6131, 0.8261, 0.7088], ["O", 0.1736, 0.2226, 0.7829], ["O", 0.3119, 0.8398, 0.427], ["O", 0.8807, 0.9084, 0.7354], ["O", 0.3476, 0.6525, 0.3298], ["O", 0.4402, 0.4354, 0.8125], ["O", 0.3243, 0.2862, 0.4148], ["Nd", 0.8782, 0.4648, 0.6494], ["O", 0.0899, 0.6077, 0.3778], ["Nd", 0.0062, 0.147, 0.7012], ["O", 0.1302, 0.5, 0.6139], ["O", 0.7487, 0.4133, 0.2576], ["O", 0.6163, 0.5614, 0.3839], ["Ti", 0.1118, 0.7488, 0.4233], ["Nd", 0.3842, 0.084, 0.6812], ["O", 0.5152, 0.1161, 0.5992], ["O", 0.7973, 0.0621, 0.6464], ["O", 0.6456, 0.7225, 0.6166], ["O", 0.7466, 0.413, 0.361], ["O", 0.1931, 0.112, 0.3193], ["O", 0.7398, 0.5173, 0.5918], ["O", 0.5663, 0.8734, 0.8871], ["Nd", 0.5774, 0.3293, 0.5499], ["O", 0.1004, 0.7363, 0.4957], ["Ti", 0.1767, 0.5008, 0.3574], ["Ti", 0.7442, 0.0051, 0.8615], ["O", 0.4262, 0.5788, 0.5453], ["O", 0.5421, 0.7526, 0.4262], ["Nd", 0.7751, 0.8121, 0.4058], ["O", 0.8011, 0.8349, 0.495], ["Nd", 0.442, 0.5173, 0.4584], ["Nd", 0.1155, 0.8407, 0.8741], ["Ti", 0.3207, 0.3667, 0.7505], ["Nd", 0.2729, 0.3856, 0.5966], ["O", 0.1846, 0.9193, 0.7905], ["Ti", 0.1305, 0.6106, 0.5593], ["Ti", 0.3467, 0.2548, 0.3417], ["O", 0.0302, 0.663, 0.5968], ["O", 0.5304, 0.5592, 0.7085], ["Ti", 0.4852, 0.7346, 0.5842], ["Ti", 0.0628, 0.908, 0.312], ["O", 0.4995, 0.9368, 0.3607], ["Nd", 0.4168, 0.6411, 0.8377], ["O", 0.0941, 0.8752, 0.3854], ["Ti", 0.8587, 0.3202, 0.507], ["O", 0.8816, 0.6534, 0.4282], ["O", 0.4192, 0.7666, 0.7619], ["O", 0.2408, 0.467, 0.8896], ["O", 0.0738, 0.1575, 0.5996], ["O", 0.9833, 0.982, 0.2611], ["O", 0.5533, 0.0848, 0.46], ["Ti", 0.6043, 0.9765, 0.2998], ["Nd", 0.9428, 0.5687, 0.3009], ["O", 0.4848, 0.4011, 0.6194], ["O", 0.638, 0.5121, 0.4852], ["Nd", 0.6594, 0.516, 0.7781], ["Ti", 0.1102, 0.0189, 0.6045], ["Nd", 0.8263, 0.9923, 0.5559], ["Ti", 0.8292, 0.8477, 0.8037], ["O", 0.0235, 0.5254, 0.8266], ["O", 0.6478, 0.1516, 0.2973], ["O", 0.8142, 0.1813, 0.8637], ["O", 0.8635, 0.1681, 0.4796], ["O", 0.2582, 0.0398, 0.5721], ["O", 0.6518, 0.7227, 0.8026], ["O", 0.0743, 0.3218, 0.3911], ["O", 0.5884, 0.9196, 0.5686], ["Ti", 0.2582, 0.1715, 0.4719], ["Nd", 0.3873, 0.9504, 0.5308], ["O", 0.4013, 0.2609, 0.7324], ["Nd", 0.0595, 0.3188, 0.8322], ["O", 0.2498, 0.4877, 0.7795], ["O", 0.0271, 0.4604, 0.5139], ["O", 0.4823, 0.8835, 0.248], ["O", 0.4601, 0.1781, 0.3623], ["O", 0.4924, 0.3558, 0.294], ["O", 0.8805, 0.9622, 0.8639], ["O", 0.8704, 0.7795, 0.3211], ["O", 0.3548, 0.304, 0.5193], ["Nd", 0.7049, 0.1904, 0.7722], ["O", 0.1441, 0.0167, 0.6756], ["H", 0.777, 0.0572, 0.2202], ["H", 0.2526, 0.3863, 0.2694], ["H", 0.1837, 0.4214, 0.22], ["H", 0.3865, 0.8324, 0.2567], ["H", 0.0067, 0.5372, 0.788], ["H", 0.518, 0.8955, 0.913], ["H", 0.1154, 0.605, 0.8327], ["H", 0.236, 0.4674, 0.9282]]}, "structure_after_r2scan": {"lattice_angstrom": [[11.424, 0.0, 0.0], [-5.712, 9.894, 0.0], [0.0, 0.0, 24.898]], "sites_fractional": [["W", 0.1428, 0.6968, 0.0657], ["Se", 0.8093, 0.3619, 0.9971], ["Se", 0.8089, 0.3617, 0.132], ["W", 0.3088, 0.0286, 0.0645], ["Se", 0.9769, 0.6969, 0.9981], ["Se", 0.9747, 0.6951, 0.1325], ["W", 0.1423, 0.1942, 0.0647], ["Se", 0.8091, 0.8612, 0.9976], ["Se", 0.8078, 0.862, 0.1318], ["W", 0.3098, 0.528, 0.0648], ["Se", 0.9765, 0.1957, 0.9971], ["Se", 0.9746, 0.1938, 0.1314], ["W", 0.4752, 0.8607, 0.0648], ["Se", 0.1412, 0.5299, 0.9993], ["Se", 0.1426, 0.5283, 0.132], ["W", 0.4782, 0.3615, 0.0634], ["Se", 0.1416, 0.0277, 0.9975], ["Se", 0.1432, 0.0293, 0.1326], ["W", 0.6421, 0.6944, 0.0646], ["Se", 0.3095, 0.3606, 0.9974], ["Se", 0.3133, 0.361, 0.1301], ["W", 0.8092, 0.0284, 0.0641], ["Se", 0.4749, 0.6936, 0.9975], ["Se", 0.476, 0.6944, 0.1322], ["W", 0.6431, 0.1961, 0.0644], ["Se", 0.3085, 0.8615, 0.9977], ["Se", 0.31, 0.8631, 0.1323], ["W", 0.8094, 0.5281, 0.0645], ["Se", 0.4757, 0.1935, 0.9966], ["Se", 0.4763, 0.1954, 0.1315], ["W", 0.9758, 0.8629, 0.0654], ["Se", 0.6441, 0.5293, 0.9968], ["Se", 0.6425, 0.5274, 0.1315], ["W", 0.9743, 0.361, 0.0648], ["Se", 0.6421, 0.0288, 0.9978], ["Se", 0.6425, 0.0287, 0.1313], ["O", 0.2857, 0.3803, 0.3262], ["O", 0.9078, 0.7358, 0.8035], ["O", 0.2666, 0.7605, 0.8382], ["Nd", 0.0315, 0.7863, 0.7115], ["O", 0.7866, 0.5847, 0.6928], ["Nd", 0.2261, 0.5912, 0.7026], ["O", 0.6874, 0.2508, 0.6765], ["O", 0.674, 0.8222, 0.3262], ["O", 0.8028, 0.0182, 0.2637], ["Nd", 0.4094, 0.1971, 0.8249], ["O", 0.156, 0.3282, 0.2294], ["O", 0.5508, 0.9888, 0.6862], ["O", 0.3409, 0.0565, 0.4576], ["O", 0.9477, 0.8826, 0.5916], ["O", 0.7185, 0.9876, 0.781], ["O", 0.0203, 0.5774, 0.7208], ["Ti", 0.4043, 0.7277, 0.3992], ["O", 0.6915, 0.6832, 0.2434], ["Ti", 0.454, 0.0129, 0.4129], ["Ti", 0.6499, 0.0956, 0.6328], ["Nd", 0.0498, 0.1681, 0.3072], ["Ti", 0.6432, 0.5757, 0.6464], ["Nd", 0.885, 0.6942, 0.5354], ["O", 0.1071, 0.7762, 0.2831], ["Ti", 0.9863, 0.1534, 0.4351], ["O", 0.4611, 0.0463, 0.7771], ["O", 0.6397, 0.3255, 0.8058], ["Ti", 0.3347, 0.8633, 0.7748], ["O", 0.2826, 0.0439, 0.8871], ["O", 0.9382, 0.2796, 0.7428], ["Ti", 0.65, 0.2994, 0.3109], ["Ti", 0.7321, 0.487, 0.4299], ["O", 0.2877, 0.5495, 0.4241], ["O", 0.0754, 0.4365, 0.3022], ["O", 0.7248, 0.3404, 0.4734], ["Nd", 0.5257, 0.5636, 0.309], ["O", 0.2652, 0.8277, 0.7046], ["O", 0.762, 0.2542, 0.574], ["O", 0.3149, 0.7352, 0.5631], ["O", 0.4178, 0.6749, 0.6488], ["O", 0.9109, 0.0294, 0.3823], ["Ti", 0.8041, 0.8321, 0.2768], ["O", 0.0923, 0.1102, 0.4751], ["O", 0.2257, 0.3587, 0.6872], ["Nd", 0.6201, 0.8249, 0.707], ["O", 0.1455, 0.2154, 0.7825], ["O", 0.3181, 0.8211, 0.4319], ["O", 0.8872, 0.9085, 0.7285], ["O", 0.3646, 0.6399, 0.3315], ["O", 0.4414, 0.4332, 0.81], ["O", 0.3462, 0.2797, 0.4203], ["Nd", 0.8804, 0.4565, 0.651], ["O", 0.0948, 0.5965, 0.3872], ["Nd", 0.0015, 0.1462, 0.699], ["O", 0.1276, 0.4965, 0.6149], ["O", 0.7632, 0.4031, 0.2621], ["O", 0.6233, 0.5482, 0.3899], ["Ti", 0.1126, 0.7322, 0.4295], ["Nd", 0.3869, 0.0765, 0.6863], ["O", 0.4906, 0.1058, 0.6003], ["O", 0.7938, 0.0603, 0.6472], ["O", 0.6587, 0.7349, 0.6135], ["O", 0.7614, 0.4085, 0.3658], ["O", 0.2057, 0.0937, 0.327], ["O", 0.752, 0.5193, 0.5943], ["O", 0.5729, 0.8691, 0.8803], ["Nd", 0.5822, 0.3312, 0.5572], ["O", 0.1132, 0.7428, 0.5048], ["Ti", 0.2026, 0.4744, 0.3552], ["Ti", 0.7467, 0.0047, 0.8516], ["O", 0.4259, 0.5808, 0.5438], ["O", 0.5478, 0.7334, 0.4287], ["Nd", 0.778, 0.794, 0.4092], ["O", 0.814, 0.8363, 0.4964], ["Nd", 0.4523, 0.502, 0.4621], ["Nd", 0.1282, 0.8454, 0.865], ["Ti", 0.3008, 0.3506, 0.7535], ["Nd", 0.2835, 0.3951, 0.5995], ["O", 0.1888, 0.913, 0.7819], ["Ti", 0.1266, 0.6218, 0.5664], ["Ti", 0.3675, 0.2278, 0.3528], ["O", 0.0395, 0.6792, 0.6092], ["O", 0.5639, 0.5877, 0.7082], ["Ti", 0.4849, 0.7321, 0.5846], ["Ti", 0.071, 0.8858, 0.3174], ["O", 0.5057, 0.9133, 0.3623], ["Nd", 0.4193, 0.6338, 0.8329], ["O", 0.1009, 0.8603, 0.3909], ["Ti", 0.8436, 0.3096, 0.5105], ["O", 0.8905, 0.6416, 0.4378], ["O", 0.4235, 0.7598, 0.7592], ["O", 0.2305, 0.4734, 0.8845], ["O", 0.0777, 0.164, 0.6015], ["O", 0.9952, 0.9596, 0.2668], ["O", 0.5586, 0.0403, 0.4665], ["Ti", 0.6198, 0.965, 0.3035], ["Nd", 0.9591, 0.5514, 0.3099], ["O", 0.4952, 0.4161, 0.6222], ["O", 0.6526, 0.5139, 0.492], ["Nd", 0.6718, 0.5287, 0.7759], ["Ti", 0.1124, 0.0246, 0.5998], ["Nd", 0.8192, 0.9816, 0.5593], ["Ti", 0.8419, 0.8496, 0.7978], ["O", 0.0279, 0.5338, 0.8227], ["O", 0.6662, 0.1407, 0.3036], ["O", 0.8121, 0.1812, 0.8551], ["O", 0.8822, 0.1719, 0.4889], ["O", 0.2402, 0.0448, 0.5507], ["O", 0.6621, 0.7303, 0.8016], ["O", 0.0774, 0.295, 0.3921], ["O", 0.5877, 0.9252, 0.5737], ["Ti", 0.2692, 0.1559, 0.4833], ["Nd", 0.3826, 0.9452, 0.532], ["O", 0.3787, 0.2426, 0.7351], ["Nd", 0.0482, 0.3295, 0.826], ["O", 0.2479, 0.4853, 0.7774], ["O", 0.9814, 0.4748, 0.5264], ["O", 0.5025, 0.883, 0.2481], ["O", 0.4767, 0.1563, 0.3662], ["O", 0.5039, 0.3431, 0.3035], ["O", 0.8869, 0.9684, 0.8558], ["O", 0.8782, 0.761, 0.3281], ["O", 0.3655, 0.3083, 0.5246], ["Nd", 0.7055, 0.189, 0.7644], ["O", 0.1607, 0.009, 0.6671], ["H", 0.8014, 0.0518, 0.2282], ["H", 0.2436, 0.3668, 0.2471], ["H", 0.1248, 0.3895, 0.2431], ["H", 0.4102, 0.821, 0.2591], ["H", 0.0141, 0.5456, 0.7831], ["H", 0.5162, 0.895, 0.8995], ["H", 0.1216, 0.6092, 0.8296], ["H", 0.2248, 0.4734, 0.9228]]}, "definitions": "The barrier for holes is the channel's valence edge less the insulator's, and that for electrons is the insulator's conduction edge less the channel's. By our own rule, the glass's valence edge passes over one filled level for every 20 anions, which in oxides usually puts it 0.2 to 0.7 eV under the highest, and with nitrogen can put it further. Its conduction edge passes over up to as many empty levels that are spread over fewer than ten atoms.", "run_times": ["r²SCAN and HSE06 on the channel in our DFT code, 2 runs (3 to 12 atoms): 24 to 45 s each on 16 vCPUs (AMD EPYC, Intel Xeon).", "melt, quench and vibrations of the glass with PET-MAD, 6 runs (99 atoms): 1,005 to 1,833 s each on 4 vCPUs (AMD EPYC, Intel Xeon).", "r²SCAN relaxation of the glass in our DFT code, 6 runs (99 atoms): 163 to 929 s each on 16 vCPUs (AMD EPYC, Intel Xeon).", "levels of the glass in our DFT code, once with HSE06 and twice with dielectric-dependent PBE0, 6 runs (99 atoms): 254 to 757 s each on 16 vCPUs (AMD EPYC, Intel Xeon).", "melt and quench of the film with PET-MAD, 16 runs (133 atoms): 672 to 4,160 s each on 4 vCPUs (AMD EPYC, Intel Xeon).", "relaxation of the sheet on the film with PET-MAD and D3, 16 runs (169 atoms): 341 to 634 s each on 4 vCPUs (AMD EPYC, Intel Xeon).", "r²SCAN+rVV10 relaxation of the stack in our DFT code, 16 runs (169 atoms): 128 to 305 s each on 16 vCPUs (AMD EPYC, Intel Xeon)."]}